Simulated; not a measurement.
{"formula": "MoN", "space_group": "P6_3mc", "property": "phonon-limited electrical resistivity", "method": {"name": "An attempt at harmonic phonons and their coupling to the electrons by linear response in r²SCAN, without spin–orbit coupling", "program": "dft", "known_error": "In our tests, several metals that have been made had an imaginary phonon in PBEsol, and of the 48 that didn't, three had one in r²SCAN."}, "values": {"resistivity_300K_microohm_cm": null}, "structure": {"cell": {"a": 5.737, "c": 5.638}, "sites": [["Mo", "2a", 0, 0, 0], ["Mo", "6c", 0.4858, 0.5142, 0.0066], ["N", "2b", "1/3", "2/3", 0.7313], ["N", "6c", 0.1665, 0.8335, 0.263]], "relaxed_in": "r²SCAN", "starting_structure": "a measured one from the Crystallography Open Database"}, "ground_state": {"method": "r²SCAN", "program": "dft", "energy_above_hull_meV_per_atom": 33, "magnetic_order": "none"}, "notes_on_the_results": {"notes": ["No value is given. In r²SCAN it has an imaginary harmonic phonon, of 13.8i meV at Γ. The crystal may distort, or be held by its atoms' own motion, or the functional may be wrong. Over the two modes of that frequency, Mo has 72% of the atoms' mean square displacement and N 28%. That displacement is 73% in the plane of a and b and 27% along c. Of the mean square motion between Mo and its nearest neighbours (N), 6% is along the bonds and the rest across them. The run stops at the first phonon past about 2.5i meV, so any that it hadn't reached may be more strongly imaginary."]}, "run_times": {"this_property": ["r²SCAN single point (16 atoms, 4×4×4 k-mesh): 9 s on 4 vCPUs (AMD EPYC).", "r²SCAN relaxation, 2 runs (16 atoms): 10 s (7×7×7 k-mesh, 5 steps) and 16 s (9×9×9 k-mesh, 7 steps) on 16 vCPUs (AMD EPYC).", "r²SCAN DFPT electron–phonon coupling with its ground state, Boltzmann resistivity and Eliashberg equations, stopped early after an imaginary phonon (16 atoms, 6×6×6 k-mesh, 2×2×2 q-mesh): 6.9 min on 60 vCPUs (Intel Xeon).", "Together these used 7.0 vCPU-hours."]}}